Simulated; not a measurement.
{"formula": "Ca2Pd12P7", "space_group": "P-3", "property": "Bader charges", "method": {"name": "r²SCAN, with Bader's analysis of the density", "program": "our DFT code", "known_error": "In our tests on over 100 crystals, our DFT code's and VASP's mean charges of an element differed by 0.01 e in the median, and by about 0.3 e at most, in perchlorates, where our DFT code's match a calculation with all the electrons."}, "notes": ["Sites are numbered by element in the order of the structure's list, and are given only where an element's atoms differ by 0.05 e or more.", "A Bader charge is not an oxidation state: in a salt it's usually smaller, and in an alloy it also counts how the atoms share the space.", "Our own script averages the atoms' charges, and gives any maximum of the density on a bond between two like atoms of a non-metal or metalloid to those atoms.", "Electrons between the atoms, as in an electride, count as an atom's unless the density has a maximum there."], "structure": {"cell": {"a": 9.726, "c": 4.001}, "sites": [["Ca", "2d", "1/3", "2/3", 0.2485], ["Pd", "6g", 0.0613, 0.4394, 0.7484], ["Pd", "6g", 0.1018, 0.2493, 0.2606], ["P", "1a", 0, 0, 0], ["P", "6g", 0.1188, 0.7058, 0.7475]], "relaxed_in": "r²SCAN", "starting_structure": "a calculated one from the Alexandria database"}, "values": {"mean_charges_e": {"Ca": 1.43, "Pd": -0.09, "P": -0.25}, "charges_of_unlike_sites_e": {"Pd1": -0.18, "Pd2": 0.0, "P1": 0.14, "P2": -0.32}, "mean_basin_volumes_Å3": {"Ca": 12.8, "Pd": 16.1, "P": 15.5}}, "ground_state": {"method": "r²SCAN", "program": "our DFT code", "energy_above_hull_meV_per_atom": 25, "magnetic_order": "none"}, "run_times": {"this_property": ["Our DFT code, r²SCAN single point with Bader charges (21 atoms, 300 k-points): 27 s on 16 vCPUs (Intel Xeon)."]}}